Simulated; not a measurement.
{"formula": "YPtSb", "space_group": "F-43m", "property": "relaxed structure and ground state", "method": {"name": "optB86b-vdW", "program": "VASP 6.6.1", "in_general": "The crystal is relaxed with density functional theory in VASP, a plane-wave PAW code, using optB86b-vdW, a nonlocal van der Waals functional, with spin. DFT starts from a learned potential's guess (PET-MAD or PET-OMat) where that lies near the starting structure, and from the starting structure too where the guess goes far. A few collinear magnetic orders are tried wherever a moment survives, and the relaxation keeps the starting symmetry unless such an order lowers it. All this is at 0 K, for perfectly ordered crystals, without zero-point energy, spin–orbit coupling or a Hubbard U. VASP gives the energies, forces and stresses, and our own optimiser moves the atoms and the cell, with the stress corrected for the finite cutoff."}, "structure": {"cell": {"a": 6.575}, "sites": [["Y", "4a", 0, 0, 0], ["Pt", "4c", 0.25, 0.25, 0.25], ["Sb", "4b", 0.5, 0.5, 0.5]], "relaxed_in": "optB86b-vdW", "starting_structure": "a measured one from the Crystallography Open Database", "before_relaxation": {"space_group": "F-43m", "cell": {"a": 6.516}, "sites": [["Y", "4a", 0, 0, 0], ["Pt", "4c", 0.25, 0.25, 0.25], ["Sb", "4b", 0.5, 0.5, 0.5]]}}, "values": {"volume_Å3_per_atom": 23.69, "density_g_per_cm3": 9.48, "formation_energy_eV_per_atom": -1.213, "band_gap_eV": 0.15, "least_direct_gap_eV": 0.15, "magnetic_order": "none"}, "measured": ["Measured at an unlisted temperature: a = 6.516 Å (Proc. Rare Earth Res. Conf., 11th 2, 642, 1974; COD 1537831). The relaxed volume is 2.7% larger."], "notes_on_the_results": {"notes": ["Relaxed YPtSb: space group F-43m, 3 atoms in the primitive cell, 23.69 Å³ per atom, 9.48 g/cm³", "Neighbours: Y has 4 Pt at 2.85 Å and 6 Sb at 3.29 Å. Pt has 4 Y at 2.85 Å and 4 Sb at 2.85 Å. Sb has 4 Pt at 2.85 Å and 6 Y at 3.29 Å.", "Formation energy: −1.213 eV per atom, from hcp Y (space group P6_3/mmc), fcc Pt (space group Fm-3m) and rhombohedral Sb (space group R-3m).", "Magnetism: no moments survive from a start with parallel spins.", "Band gap (optB86b-vdW): 0.15 eV, direct, at Γ."]}, "run_times": {"this_calculation": ["VASP, optB86b-vdW single point, 3 runs (3 atoms): from 34 s (8×8×8 k-mesh) to 82 s (4×4×4 k-mesh, spin-polarised, light settings) on 16 vCPUs (AMD EPYC), summing to 2.5 min.", "The learned potential PET-OMat, finite-difference Hessian to precondition DFT's relaxation (3 atoms): 7 s on 4 vCPUs (AMD EPYC).", "VASP, optB86b-vdW relaxation (3 atoms, 7×7×7 k-mesh, 3 steps): 80 s on 16 vCPUs (AMD EPYC).", "VASP, optB86b-vdW single point with band energies (3 atoms, 7×7×7 k-mesh, bands at 76 k-points): 42 s on 16 vCPUs (AMD EPYC).", "Together these used 74 vCPU-minutes."]}}